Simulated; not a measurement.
{"formula": "NaPb2NpTe4", "space_group": "P2/m", "property": "relaxed structure and formation energy", "method": {"name": "r²SCAN+rVV10", "program": "dft", "known_error": "On compounds of Pa to Cm in our tests, with or without rVV10, it missed over 50 measured formation enthalpies by 0.07 to 0.08 eV per atom and 147 volumes by 2.2% on average."}, "notes": ["A learned potential took the relaxation's first steps, and DFT finished it. No distortion of lower symmetry was looked for, except any that an order of spins or orbitals brings, so the crystal may be unstable against one.", "The values with spin–orbit coupling rest on a further run, with no atom moved and the spins started along c. All the others leave it out. With Pa to Cm we haven't tested the coupling's effect on the formation energy against measurement, and it can differ much between functionals and between programs.", "The hull is built from a list of measured and predicted phases of these elements, in the same method. Most of those were relaxed by a learned potential and then loosely by DFT, which in a few left the potential's cell as it was.", "In our tests the cohesive energies of Th to Cm missed by up to 1 eV per atom.", "Without spin–orbit coupling, which lowers free atoms of Tl, Pb, Bi and Po, the cohesive energy is too high.", "A label such as Pb1 counts that element's sites, in the structure's order.", "The formation energy is relative to bcc Na, fcc Pb, α-Np and trigonal Te.", "Our list of phases has no other structure of this formula, so none was compared.", "A partly filled 5f shell has several states in r²SCAN, and a calculation can end in one that is up to 0.1 eV per atom above the lowest, with another gap and another ranking of the magnetic orders.", "The moments on neptunium are the spins alone, without the orbital moment, which opposes the spin and is usually as large or larger. The real moments on neptunium, and their order, may be quite different, or they may vanish.", "Neptunium has no stable isotope, so this crystal is radioactive.", "Its gap is called direct or indirect in the zone of the magnetic cell, which is twice as large as the crystal's primitive cell and folds its bands.", "Its two gaps alone don't show whether spin–orbit coupling has inverted the bands.", "With moments on an open 5f shell, the gap in r²SCAN+rVV10 was typically one to two thirds of HSE06's in our tests, both without spin–orbit coupling, which may narrow them.", "With spin–orbit coupling a gap in r²SCAN+rVV10 is usually too narrow, unless the bands are inverted, so it needn't be nearer the real one than the gap without.", "r²SCAN+rVV10 can choose the wrong magnetic order, or give one to a crystal that really has none."], "structure": {"cell": {"a": 7.822, "b": 4.551, "c": 7.935, "beta": 108.93}, "sites": [["Na", "1a", 0, 0, 0], ["Pb", "1f", 0, 0.5, 0.5], ["Pb", "1g", 0.5, 0, 0.5], ["Np", "1e", 0.5, 0.5, 0], ["Te", "2m", 0.2556, 0, 0.7586], ["Te", "2n", 0.2531, 0.5, 0.2432]], "relaxed_in": "r²SCAN+rVV10", "before_relaxation": {"source": "a calculated one from the Alexandria database", "space_group": "P2/m", "cell": {"a": 7.886, "b": 4.562, "c": 7.978, "beta": 108.81}, "sites": [["Na", "1a", 0, 0, 0], ["Pb", "1f", 0, 0.5, 0.5], ["Pb", "1g", 0.5, 0, 0.5], ["Np", "1e", 0.5, 0.5, 0], ["Te", "2m", 0.2601, 0, 0.7623], ["Te", "2n", 0.2554, 0.5, 0.2412]]}}, "values": {"formation_energy_eV_per_atom": -0.879, "energy_above_hull_meV_per_atom": 34, "cohesive_energy_eV_per_atom": 3.66, "band_gap_eV": 1.36, "gap_is_direct": false, "least_direct_gap_eV": 1.43, "density_g_per_cm3": 7.36, "volume_Å3_per_atom": 33.4, "magnetic_order": "antiferromagnetic", "kind_of_order_is_decided_in_this_method": true, "net_moment_μB_per_formula_unit": 0.0, "formation_energy_with_spin_orbit_eV_per_atom": -0.799, "band_gap_with_spin_orbit_eV": 0.71, "dimensions_of_bonding": 3, "is_polar": false, "nearest_neighbours_Å": {"Np–Te": 3.14, "Na–Te": 3.19, "Pb–Te": 3.23}, "neighbours": {"Na": "6 Te (2 at 3.19 and 4 at 3.22 Å) [NaTe₆ octahedron]", "Pb1": "6 Te at 3.27 Å [PbTe₆ octahedron]", "Pb2": "6 Te (2 at 3.23 and 4 at 3.24 Å) [PbTe₆ octahedron]", "Np": "6 Te (2 at 3.14 and 4 at 3.18 Å) [NpTe₆ octahedron]", "Te1": "2 Np at 3.18 Å, 1 Na at 3.19 Å and 3 Pb (1 at 3.23 and 2 at 3.27 Å)", "Te2": "1 Np at 3.14 Å, 2 Na at 3.22 Å and 3 Pb (2 at 3.24 and 1 at 3.27 Å)"}, "lowest_mixture_of_other_formulas": [{"formula": "PbTe", "space_group": "Fm-3m", "share_of_atoms": 0.5, "formation_energy_eV_per_atom": -0.489, "structure_is_from": "the Materials Project"}, {"formula": "NaNpTe2", "space_group": "R-3m", "share_of_atoms": 0.5, "formation_energy_eV_per_atom": -1.338, "structure_is_from": "Alexandria"}], "energy_above_that_mixture_meV_per_atom": 34}, "notes_on_the_results": {"notes": ["Through its 6 Te, Na shares edges with 2 Na, 6 Pb and 4 Np, and corners with 6 Pb. Through its 6 Te, Pb1 shares edges with 4 Na, 6 Pb and 2 Np, and corners with 6 Np. Through its 6 Te, Pb2 shares edges with 2 Na, 6 Pb and 4 Np, and corners with 6 Na. Through its 6 Te, Np shares edges with 4 Na, 6 Pb and 2 Np, and corners with 6 Pb."]}, "run_times": {"relaxation_and_ground_state": ["The learned potential PET-OMat, first guess at the structure, which DFT may not use (8 atoms): 9 s on 4 vCPUs (Intel Xeon).", "r²SCAN+rVV10 single point, 11 runs (spin-polarised): from 49 s (8 atoms, 32 k-points, light settings) to 8.6 min (8 atoms, 48 k-points, light settings) on 4 vCPUs (Intel Xeon), summing to 24 min.", "r²SCAN+rVV10 single point, 6 runs (spin-polarised): from 30 s (16 atoms, 24 k-points, light settings) to 12 min (16 atoms, 64 k-points) on 16 vCPUs (Intel Xeon), summing to 32 min.", "r²SCAN+rVV10 relaxation, with its SCF unconverged, 2 runs (spin-polarised): 2.1 min (8 atoms, 32 k-points) and 4.7 min (16 atoms, 24 k-points) on 16 vCPUs (Intel Xeon).", "r²SCAN+rVV10 relaxation, 2 runs (spin-polarised): 7.3 min (8 atoms, 32 k-points, 5 steps) and 10 min (16 atoms, 24 k-points, 4 steps) on 16 vCPUs (Intel Xeon).", "r²SCAN+rVV10 single point with band energies, 4 runs (16 atoms, spin-polarised): from 4.6 min (16 k-points, bands at 12 k-points) to 14 min (64 k-points, bands at 71 k-points) on 16 vCPUs (Intel Xeon), summing to 37 min.", "r²SCAN+rVV10+SOC single point with band energies, 2 runs (16 atoms, 16 k-points): 12 min (bands at 12 k-points) and 27 min (with a search for the band edges over many further k-points) on 16 vCPUs (Intel Xeon).", "Together these used 37 vCPU-hours."]}}